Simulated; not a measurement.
{"formula": "WAs2", "space_group": "C2/m", "property": "band gap", "method": {"name": "HSE06, without phonons or spin–orbit coupling, but for the values that name the coupling", "program": "dft", "known_error": "In our tests HSE06 closed several narrow gaps, of up to 0.3 eV, and an optical one of 0.75 eV. A zero can also be false where the real crystal has a lower symmetry."}, "caution": "The crystal's structure or ground state is in some doubt; see the notes after the results.", "values": {"band_gap_eV": 0.0, "band_gap_with_spin_orbit_eV": 0.0}, "structure": {"cell": {"a": 9.072, "b": 3.35, "c": 7.711, "beta": 119.38}, "sites": [["W", "4i", 0.1527, 0, 0.2014], ["As", "4i", 0.1454, 0, 0.5321], ["As", "4i", 0.4036, 0, 0.1072]], "relaxed_in": "r²SCAN", "starting_structure": "a calculated one from the Materials Project"}, "ground_state": {"method": "r²SCAN", "program": "dft", "energy_above_hull_meV_per_atom": 17, "band_gap_eV": 0.0, "band_gap_with_spin_orbit_eV": 0.0, "magnetic_order": "none"}, "notes_on_the_results": {"notes": ["When HSE06 is made self-consistent with spin–orbit coupling, there is still no gap.", "The remaining notes are on the crystal's structure and ground state.", "Learned potentials relaxed some other structures of this formula and put them higher, and DFT didn't calculate them, so one may still be lower."]}, "run_times": {"this_property": ["HSE06 single point with band energies (6 atoms, 180 k-points, bands at 12 k-points): 2.5 min on 16 vCPUs (AMD EPYC).", "r²SCAN+SOC single point with band energies (6 atoms, 288 k-points, with a search for the band edges): 73 s on 16 vCPUs (AMD EPYC).", "HSE06+SOC single point with band energies (6 atoms, 180 k-points, bands at 4 k-points): 6.5 min on 16 vCPUs (AMD EPYC).", "Together these used 2.8 vCPU-hours."]}}